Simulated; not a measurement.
{"formula": "BAs", "crystal": "BAs", "space_group": "F-43m", "property": "how much a point defect lowers the lattice thermal conductivity", "of": {"defect": "Si on B's site", "site": "4a (0, 0, 0)", "charge": 1, "unpaired_electrons": 0, "guest's_distance_from_that_site_in_r²SCAN_Å": 0.0, "masses_amu": {"Si": 28.1, "B": 10.8}, "1e20_per_cm3_as_percent_of_the_atoms": 0.14}, "series": ["Defects on B's site in BAs, at a charge of +1, as scatterers of heat", "Si on B's site in BAs, at each charge, as a scatterer of heat", "Si on B's site in different crystals, at a charge of +1, as a scatterer of heat"], "method": {"programs": "VASP 6.6.1 for the forces, phono3py 4.13 for three-phonon scattering and the Boltzmann equation, FourPhonon 1.3 for four-phonon scattering, and our own scripts for the sum over the three lowest branches, isotope scattering (by Tamura's formula), relaxations, force constants and T-matrix", "steps": ["The defect's spin and starting structure were taken from a separate search of ours in VASP, among several structures. By that search's energies in r²SCAN, set against HSE06's band edges, this is its stable charge for Fermi levels from 0 to 1.78 eV above the valence-band top, in a gap of 1.83 eV.", "It was relaxed in r²SCAN in supercells of 64 and 216 sites, and from r²SCAN's structure in HSE06 and in PBEsol in 64, each at that method's own lattice constants, in a uniform background charge. Since one k-point can distort a defect in the small supercell, r²SCAN relaxed it there with 4 symmetric ones, and the force that one alone then leaves was taken out of the other two methods' relaxations. Its distances and stretching constants are given for the large supercell in r²SCAN, and for the small one in the other two.", "In each of those, force constants were calculated for the guest and its first neighbours, and for any far-moved or spin-bearing atoms and their neighbours, by moves of ±0.02 Å, with symmetry used for equivalent atoms. In r²SCAN's small supercell that was done for the nearest 17 atoms, out to about the second neighbours, and every method takes the outer ones' part from there. HSE06 and PBEsol take the change from the small supercell to the large one from r²SCAN. Further out, to about 9 Å, the change in the force constants comes from the defect's strain and the pure crystal's third-order constants.", "Each phonon's rate of scattering is the T-matrix's, which holds to all orders for one defect in an endless crystal (after Mingo and others, 2010). It's averaged over the defect's orientations, multiplied by the concentration, and added to the phonon's other rates. A rate that is given for a frequency is a weighted mean over the phonons within about 12% of it, each scaled to it as the fourth power (or within about 20% and as the square, for the pure crystal's). So near a sharp resonance it can be far from the rate at that very frequency. Mass and bonds interfere, so their separate parts don't add up to the whole. A resonance here is a frequency at which one scattering channel's phase shift rises through an odd multiple of π/2, where that channel scatters as strongly as it can. It may be sharp or very broad, and is counted only if the shift goes on by at least 0.1π before it falls back. The shifts are found with the crystal's spectrum smoothed over about 0.2% of its highest frequency, so a resonance that needs a sharper feature of that spectrum, such as a flat band's edge, isn't counted. In 200 tests on coarser grids of frequencies and wavevectors, 96% gave the same result within 3%. In the others the lowest resonance moved by up to 60%, or was found on only one grid.", "The pure crystal was relaxed in each method, at 0 K and with no thermal expansion. HSE06's was relaxed in r²SCAN with the hybrid's change in the forces and stress added, as found in a supercell of 64 atoms.", "Its harmonic force constants come from moving each atom by ±0.02 Å, in r²SCAN in a supercell of 216 atoms. HSE06's and PBEsol's are those, plus the method's own difference from r²SCAN in 64 atoms. Each supercell has one k-point, away from Γ, and a cutoff of 420 eV. The dipoles' long-range part has VASP's Born charges in PBEsol, and the electronic permittivity in r²SCAN from our DFT code.", "Its third- and fourth-order constants were fitted to the forces in small, randomly shaken supercells, in r²SCAN and in PBEsol. HSE06 has no fit of its own. It takes r²SCAN's, with the third order multiplied by 1.04, the ratio of the two methods' cubic forces in one shaken supercell.", "The conductivity is the lattice's alone, with three-phonon, four-phonon and natural isotope scattering, and is a mean over directions unless one is named. Relaxation times were summed over a mesh of 29,791 wavevectors, except in the three lowest branches, which our own script summed over 6,000 distinct ones that crowd towards Γ. There the three- and four-phonon rates are interpolated, with the three-phonon ones near Γ calculated on meshes two and four times as fine. For longer waves than were calculated, both are taken to fall as the square of the frequency. What the full solution of the Boltzmann equation adds to the relaxation times' result was taken from a mesh of 9,261 wavevectors, and the tunnelling between branches was added."], "known_error": "This method missed our pass mark against measurements at 300 K. For 11 impurities that give few free carriers, r²SCAN's added thermal resistivity is typically off by a factor of 1.6, either way, where the mark was 1.5. The worst three are off by 2.5 to 3, and the conductivity itself typically by 22%. Of 21 pairs of their samples that differ clearly, 15 are in the right order. A twelfth impurity gave no result. It's much worse for dopants that give free carriers. For five in Si, 3C-SiC and GaN, the measured added resistivity is typically four times r²SCAN's, and can be far more, probably because the carriers' own scattering is left out. So these values aren't those of a crystal with that many free carriers. The change in the force constants is cut off beyond the nearest atoms, in every method alike. Against r²SCAN's own forces for a frozen sound wave, on ten dopants, that put the bonds' part of the scattering off by about 10% in the middle of the acoustic band, and by a typical factor of 1.5 (2.7 at worst) at the lowest frequencies tested, either way. Against published calculations of 12 defects, r²SCAN's added resistivity is within 40% for nine. For three shallow dopants it's about two to four times smaller than theirs, which we haven't explained."}, "results": {"r²SCAN": {"mean_conductivity_at_300_K_without_free_carriers_W_per_m_K": {"pure": 1450, "1e17 per cm³": 1430, "1e18 per cm³": 1320, "1e19 per cm³": 831, "1e20 per cm³": 293, "1e21 per cm³": 98.5}, "defects_per_cm3_that_lower_it_by": {"a tenth": 1.2e+18, "half": 1.5e+19}, "with_1e20_defects_per_cm3": {"fall_at_300_K_percent": 80, "added_thermal_resistivity_at_300_K_m_K_per_kW": 2.7, "conductivity_at_300_K_with_part_of_the_scattering_W_per_m_K": {"the change of mass alone": 841, "the change of the bonds alone": 320}, "other_conductivities_W_per_m_K": {"at 200 K": {"pure": 2620, "with_defects": 386}, "at 400 K": {"pure": 882, "with_defects": 241}, "at 600 K": {"pure": 435, "with_defects": 177}, "with boundaries that limit free paths to 20 nm, at 300 K": {"pure": 24.7, "with_defects": 21.3}, "with boundaries that limit free paths to 100 nm, at 300 K": {"pure": 111, "with_defects": 69.5}, "with boundaries that limit free paths to 1000 nm, at 300 K": {"pure": 617, "with_defects": 185}}, "below_which_half_of_the_heat_is_carried_by_relaxation_times_at_300_K": {"frequency_THz": {"pure": 5.7}, "free_path_nm": {"pure": 870}}, "mean_scattering_rates_of_phonons_at_300_K_per_ns": {"1.5 THz": {"by_the_defects": 0.047, "by_their_mass_alone": 0.012, "by_their_bonds_alone": 0.036, "in_the_pure_crystal": 3.8}, "2 THz": {"by_the_defects": 0.17, "by_their_mass_alone": 0.041, "by_their_bonds_alone": 0.13, "in_the_pure_crystal": 7.9}, "3 THz": {"by_the_defects": 1.4, "by_their_mass_alone": 0.26, "by_their_bonds_alone": 0.97, "in_the_pure_crystal": 8.1}, "4 THz": {"by_the_defects": 18, "by_their_mass_alone": 1.4, "by_their_bonds_alone": 8.8, "in_the_pure_crystal": 4.7}, "6 THz": {"by_the_defects": 40, "by_their_mass_alone": 3.1, "by_their_bonds_alone": 35, "in_the_pure_crystal": 3.8}, "8 THz": {"by_the_defects": 13, "by_their_mass_alone": 0.8, "by_their_bonds_alone": 13, "in_the_pure_crystal": 9.2}}}, "lowest_resonance": "none up to 8.8 THz, below which over 90% of the pure crystal's heat is carried", "the_guest's_neighbours": [{"to": "4 As", "distance_Å": 2.28, "stretching_constant_eV_per_Å2": 11.9}], "B's_neighbours_in_the_pure_crystal": [{"to": "4 As", "distance_Å": 2.07, "stretching_constant_eV_per_Å2": 8.2}], "principal_stiffnesses_against_moving_that_atom_alone_eV_per_Å2": {"Si": [20.0, 20.0, 20.0], "B in the pure crystal": [16.8, 16.8, 16.8]}}, "HSE06": {"mean_conductivity_at_300_K_without_free_carriers_W_per_m_K": {"pure": 1620, "1e17 per cm³": 1600, "1e18 per cm³": 1460, "1e19 per cm³": 879, "1e20 per cm³": 301, "1e21 per cm³": 101}, "defects_per_cm3_that_lower_it_by": {"a tenth": 1e+18, "half": 1.2e+19}, "with_1e20_defects_per_cm3": {"fall_at_300_K_percent": 81, "added_thermal_resistivity_at_300_K_m_K_per_kW": 2.7, "conductivity_at_300_K_with_part_of_the_scattering_W_per_m_K": {"the change of mass alone": 909, "the change of the bonds alone": 330}, "other_conductivities_W_per_m_K": {"at 200 K": {"pure": 2810, "with_defects": 398}, "at 400 K": {"pure": 1010, "with_defects": 250}, "at 600 K": {"pure": 505, "with_defects": 187}, "with boundaries that limit free paths to 20 nm, at 300 K": {"pure": 25.3, "with_defects": 21.6}, "with boundaries that limit free paths to 100 nm, at 300 K": {"pure": 114, "with_defects": 70.5}, "with boundaries that limit free paths to 1000 nm, at 300 K": {"pure": 657, "with_defects": 188}}, "below_which_half_of_the_heat_is_carried_by_relaxation_times_at_300_K": {"frequency_THz": {"pure": 5.8}, "free_path_nm": {"pure": 960}}, "mean_scattering_rates_of_phonons_at_300_K_per_ns": {"1.5 THz": {"by_the_defects": 0.051, "by_their_mass_alone": 0.012, "by_their_bonds_alone": 0.04, "in_the_pure_crystal": 3.2}, "2 THz": {"by_the_defects": 0.18, "by_their_mass_alone": 0.039, "by_their_bonds_alone": 0.14, "in_the_pure_crystal": 6.8}, "3 THz": {"by_the_defects": 1.4, "by_their_mass_alone": 0.25, "by_their_bonds_alone": 1.0, "in_the_pure_crystal": 7.6}, "4 THz": {"by_the_defects": 20, "by_their_mass_alone": 1.3, "by_their_bonds_alone": 9.4, "in_the_pure_crystal": 4.7}, "6 THz": {"by_the_defects": 44, "by_their_mass_alone": 3.3, "by_their_bonds_alone": 38, "in_the_pure_crystal": 3.5}, "8 THz": {"by_the_defects": 13, "by_their_mass_alone": 0.87, "by_their_bonds_alone": 12, "in_the_pure_crystal": 8.4}}}, "lowest_resonance": "none up to 8.9 THz, below which over 90% of the pure crystal's heat is carried", "the_guest's_neighbours": [{"to": "4 As", "distance_Å": 2.27, "stretching_constant_eV_per_Å2": 12.8}], "B's_neighbours_in_the_pure_crystal": [{"to": "4 As", "distance_Å": 2.06, "stretching_constant_eV_per_Å2": 8.9}], "principal_stiffnesses_against_moving_that_atom_alone_eV_per_Å2": {"Si": [20.7, 20.7, 20.7], "B in the pure crystal": [17.8, 17.8, 17.8]}}, "PBEsol": {"mean_conductivity_at_300_K_without_free_carriers_W_per_m_K": {"pure": 1250, "1e17 per cm³": 1240, "1e18 per cm³": 1150, "1e19 per cm³": 739, "1e20 per cm³": 273, "1e21 per cm³": 95.5}, "defects_per_cm3_that_lower_it_by": {"a tenth": 1.3e+18, "half": 1.6e+19}, "with_1e20_defects_per_cm3": {"fall_at_300_K_percent": 78, "added_thermal_resistivity_at_300_K_m_K_per_kW": 2.9, "conductivity_at_300_K_with_part_of_the_scattering_W_per_m_K": {"the change of mass alone": 773, "the change of the bonds alone": 297}, "other_conductivities_W_per_m_K": {"at 200 K": {"pure": 2250, "with_defects": 367}, "at 400 K": {"pure": 770, "with_defects": 222}, "at 600 K": {"pure": 382, "with_defects": 161}, "with boundaries that limit free paths to 20 nm, at 300 K": {"pure": 24.3, "with_defects": 20.6}, "with boundaries that limit free paths to 100 nm, at 300 K": {"pure": 108, "with_defects": 66.0}, "with boundaries that limit free paths to 1000 nm, at 300 K": {"pure": 569, "with_defects": 171}}, "below_which_half_of_the_heat_is_carried_by_relaxation_times_at_300_K": {"frequency_THz": {"pure": 5.4}, "free_path_nm": {"pure": 840}}, "mean_scattering_rates_of_phonons_at_300_K_per_ns": {"1.5 THz": {"by_the_defects": 0.065, "by_their_mass_alone": 0.014, "by_their_bonds_alone": 0.051, "in_the_pure_crystal": 3.5}, "2 THz": {"by_the_defects": 0.24, "by_their_mass_alone": 0.046, "by_their_bonds_alone": 0.18, "in_the_pure_crystal": 7.3}, "3 THz": {"by_the_defects": 2.3, "by_their_mass_alone": 0.31, "by_their_bonds_alone": 1.6, "in_the_pure_crystal": 6.9}, "4 THz": {"by_the_defects": 42, "by_their_mass_alone": 1.9, "by_their_bonds_alone": 21, "in_the_pure_crystal": 4.9}, "6 THz": {"by_the_defects": 33, "by_their_mass_alone": 2.6, "by_their_bonds_alone": 29, "in_the_pure_crystal": 4.0}, "8 THz": {"by_the_defects": 11, "by_their_mass_alone": 0.61, "by_their_bonds_alone": 11, "in_the_pure_crystal": 11}}}, "lowest_resonance": "none up to 8.4 THz, below which over 90% of the pure crystal's heat is carried", "the_guest's_neighbours": [{"to": "4 As", "distance_Å": 2.28, "stretching_constant_eV_per_Å2": 11.9}], "B's_neighbours_in_the_pure_crystal": [{"to": "4 As", "distance_Å": 2.07, "stretching_constant_eV_per_Å2": 8.4}], "principal_stiffnesses_against_moving_that_atom_alone_eV_per_Å2": {"Si": [18.9, 18.9, 18.9], "B in the pure crystal": [16.6, 16.6, 16.6]}}}, "agreement": "At 300 K, 1e20 of these defects per cm³ lower the mean conductivity by 80% in r²SCAN, 81% in HSE06 and 78% in PBEsol. So the methods agree closely on the added resistivity, whose largest value is 1.06 times the smallest. Beside that of the B that it replaces, the guest's mean stiffness is 19% higher in r²SCAN, 16% higher in HSE06 and 14% higher in PBEsol. In every method the change of the bonds alone scatters more than that of mass. None of them has a resonance in the range that was searched.", "structure": {"host": {"cell_in_Å": {"r²SCAN": {"a": 4.787}, "HSE06": {"a": 4.768}, "PBEsol": {"a": 4.778}}, "sites_in_r²SCAN": [["B", "4a", 0.0, 0.0, 0.0], ["As", "4c", 0.25, 0.25, 0.25]], "starting_structure": "a measured one from the Crystallography Open Database"}, "the_guest's_place_in_r²SCAN_as_fractions_of_the_cell": [0.0, 0.0, 0.0], "nearby_atoms_in_r²SCAN_in_Å_from_the_guest_with_x_along_a_and_y_in_the_plane_of_a_and_b": [["Si", 0.0, 0.0, 0.0], ["As", 1.32, 1.32, 1.31], ["As", -1.32, -1.32, 1.32], ["As", -1.31, 1.32, -1.32], ["As", 1.32, -1.31, -1.32], ["B", 2.43, 2.43, -0.01], ["B", -2.43, -2.43, -0.01], ["B", -2.43, -0.01, -2.43], ["B", 0.01, 2.43, -2.43], ["B", 2.43, -0.01, 2.43], ["B", 0.01, -2.43, 2.43], ["B", 2.43, -2.43, 0.01], ["B", -0.01, -2.43, -2.43], ["B", 2.43, 0.01, -2.43], ["B", -2.43, 2.43, 0.01], ["B", -2.43, 0.01, 2.43], ["B", -0.01, 2.43, 2.43]]}, "notes": {"on all the methods": ["These values are for this defect alone, spread at random, with no clusters or precipitates. The higher concentrations may be far more than the crystal can dissolve.", "A charged defect comes with free carriers or with other defects that balance its charge, and their own scattering is left out, as is any heat that carriers conduct. For a shallow dopant, the free carriers can scatter more than the dopant does.", "Spin–orbit coupling is left out.", "In r²SCAN, the added resistivity at 1e20 per cm³ changes by 2.4% without the finest mesh of wavevectors, by relaxation times, and by 1.7% if the second neighbours' own force constants come from the strain alone.", "The pure crystal's own force constants and scattering rates were calculated once beforehand, in 80 core-hours, which the runs below leave out.", "VASP prints its BRMIX warning once in a charged cell's first, rough run, since that starts from neutral atoms' density. That one is harmless."]}, "run_times": ["r²SCAN relaxation in VASP, 2 runs (64 to 216 atoms): 213 to 360 s each on 32 vCPUs (AMD EPYC, Intel Xeon).", "r²SCAN relaxation in VASP (64 atoms): 55 s on 16 vCPUs (AMD EPYC).", "r²SCAN force constants in VASP (64 atoms): 567 s on 16 vCPUs (AMD EPYC).", "the change in the force constants, and the supercell's stability, 4 runs: 1 to 3 s each on 4 vCPUs (AMD EPYC, Intel Xeon).", "r²SCAN force constants in VASP (216 atoms): 1,181 s on 32 vCPUs (AMD EPYC).", "the T-matrix, and the Boltzmann equation in phono3py, 3 runs: 271 to 343 s each on 16 vCPUs (Intel Xeon).", "the scattering's phase shifts, for any resonances, 3 runs: 97 to 130 s each on 16 vCPUs (AMD EPYC).", "HSE06 relaxation in VASP (64 atoms): 226 s on 16 vCPUs (AMD EPYC).", "HSE06 force constants in VASP (64 atoms): 815 s on 16 vCPUs (AMD EPYC).", "PBEsol relaxation in VASP (64 atoms): 78 s on 16 vCPUs (AMD EPYC).", "PBEsol force constants in VASP (64 atoms): 104 s on 16 vCPUs (AMD EPYC)."]}